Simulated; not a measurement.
{"formula": "CaAu4Al", "space_group": "Cmcm", "property": "Mössbauer parameters", "of": {"nucleus": "197Au"}, "method": {"name": "r²SCAN", "program": "dft", "known_error": "Those of linear gold(I) were 11 to 38% too small, and those of square-planar gold(III) up to 1.9 mm/s off, most of all where the measured one is near zero."}, "notes": ["Spin–orbit coupling is left out, which can move the gradients at and beside Au. In our tests it moved some heavy elements' by next to nothing, and Bi's in Bi₂Se₃ by over half.", "The line was fitted to shifts from −1.47 to +2.45 mm/s, so one outside that range may be further off."], "caution": "Some of these results are doubtful; see the notes after them.", "values": {"sites": {"Au1": {"isomer_shift_mm_per_s": null, "quadrupole_splitting_mm_per_s": 1.65, "Vzz_1e21_V_per_m2": 14.8, "asymmetry": 0.56, "Vzz_axis": "at 62° to its shortest bond (to Au)"}, "Au2": {"isomer_shift_mm_per_s": null, "quadrupole_splitting_mm_per_s": -0.5, "Vzz_1e21_V_per_m2": -4.55, "asymmetry": 0.48, "Vzz_axis": "along a"}, "Au3": {"isomer_shift_mm_per_s": null, "quadrupole_splitting_mm_per_s": -1.13, "Vzz_1e21_V_per_m2": -10.1, "asymmetry": 0.6, "Vzz_axis": "at 25° to its shortest bond (to Al)"}}}, "structure": {"cell": {"a": 4.231, "b": 16.697, "c": 6.606}, "sites": [["Ca", "4c", 0, 0.3926, 0.25], ["Au", "4a", 0, 0, 0], ["Au", "4c", 0, 0.5732, 0.25], ["Au", "8f", 0, 0.1729, 0.0385], ["Al", "4c", 0, 0.7301, 0.25]], "relaxed_in": "r²SCAN", "starting_structure": "a calculated one from the Alexandria database"}, "ground_state": {"method": "r²SCAN", "program": "dft", "energy_above_hull_meV_per_atom": 80, "magnetic_order": "none"}, "notes_on_the_results": {"notes": ["The parameters are for atoms at rest. Velocities are for the γ ray of 77.3 keV. The splitting has the sign of eQVzz, for the ground level's tabulated quadrupole moment Q of +547 mb (Stone, IAEA, INDC(NDS)-0833, 2021). A site's number counts its element's sites in the structure's order.", "At Au1 the isomer shift comes out as +2.25 mm/s.", "At Au2 the isomer shift comes out as +1.97 mm/s.", "At Au3 the isomer shift comes out as +4.50 mm/s.", "At Au3, a coarser mesh of k-points changes the quadrupole splitting by 0.06 mm/s.", "By Löwdin's projections in the DFT code, Au1's d orbitals hold 9.74 electrons, and dxy + dx²−y² − (dxz + dyz)/2 − dz² is −0.01, with z along the axis of Vzz; Au2's d orbitals hold 9.72 electrons, and dxy + dx²−y² − (dxz + dyz)/2 − dz² is −0.02, with z along the axis of Vzz; Au3's d orbitals hold 9.66 electrons, and dxy + dx²−y² − (dxz + dyz)/2 − dz² is +0.03, with z along the axis of Vzz. These counts move charge from anions to cations, so they compare only between sites with like neighbours, and to about 0.03 electron. A positive imbalance makes Vzz more positive, but uneven p orbitals, which aren't counted, often outweigh it.", "The isomer shift is against a source in Pt, from the density at the nucleus by a straight line that is fitted to the measured shifts of 12 sites. It misses those by nearly a fifth of their range, so the shift isn't given as a value."]}, "run_times": {"this_property": ["r²SCAN single point with electric field gradients (12 atoms, 864 k-points): 2.3 min on 4 vCPUs (Intel Xeon).", "r²SCAN single point with electric field gradients on a coarser k-mesh as a check (12 atoms, 360 k-points): 44 s on 4 vCPUs (Intel Xeon).", "r²SCAN single point (12 atoms, 360 k-points): 72 s on 4 vCPUs (Intel Xeon).", "Together these used 17 vCPU-minutes."]}}